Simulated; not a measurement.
{"formula": "Cu3NbS4", "space_group": "P-43m", "property": "point defect", "of": {"defect": "Mg on Cu's site"}, "method": {"name": "HSE06 supercell at one k-point, with the atoms held where r²SCAN left them after a search in PBEsol, and corrected for its size", "program": "VASP 6.6.1, with our DFT code for the band gap and the permittivities, and pydefect 0.10.1 for the correction", "known_error": "Twenty donors' levels were 0.13 eV from measured ones on average, but the eight deeper than 0.1 eV were 0.3 off and the worst 1.2."}, "notes": ["Charges from +1 to −1 were calculated, in a supercell of 48 atoms whose images lie 9.5 Å apart. There, at one mean-value k-point, away from Γ, VASP relaxed seven defect structures with PBEsol, and then, with r²SCAN, the best at each charge that the defect held. A relaxation stops, often at its first step in the second functional, once it is predicted to gain under 4 meV more in the first or 8 meV in the second, and that gain is counted. One that runs out of steps may have up to 50 meV left. The size correction (after Kumagai and Oba) uses a static permittivity of 6.4.", "Only the nearest neighbours are listed, so longer bonds may be left out.", "The remaining notes are on the crystal's structure and ground state.", "r²SCAN puts Cu's and Ag's filled d levels too high, so such a compound's gap is typically 0.6 to 1.1 eV too narrow, and can close."], "caution": "Some of these results are doubtful; see the notes after them.", "values": {"host_band_gap_eV": 2.63, "stable_charges": [1, 0], "further_charges_may_be_stable": true, "transition_levels": [{"charges": "+1/0", "above_valence_band_eV": 1.87, "below_conduction_band_eV": 0.76}]}, "structure": {"cell": {"a": 5.485}, "sites": [["Cu", "3c", 0, 0.5, 0.5], ["Nb", "1b", 0.5, 0.5, 0.5], ["S", "4e", 0.2568, 0.2568, 0.2568]], "relaxed_in": "r²SCAN", "starting_structure": "a measured one from the Crystallography Open Database"}, "ground_state": {"method": "r²SCAN", "program": "our DFT code", "energy_above_hull_meV_per_atom": 0, "magnetic_order": "none"}, "notes_on_the_results": {"notes": ["VASP then ran HSE06 on four of the defect's structures and on the perfect cell, with the atoms held. Those are the states that were stable in r²SCAN or might become so, and the hybrid hasn't tested any other charge. The valence-band top is the perfect cell's highest level, moved by r²SCAN's step from its k-point to the true top, and the gap of 2.6 eV is HSE06's by our DFT code.", "As the Fermi level rises through the gap, the defect's charge goes from +1 to 0. (+1/0) lies 1.87 eV above the valence-band top and 0.76 eV below the conduction-band bottom. No negative state was found to be stable in the gap (but no starting structure put a second electron into the first one's distortion).", "Counting from the valence-band top, the study from r²SCAN's energies, in the same gap, has (+1/0) at 1.81 eV. That study's energy at a charge of 0 isn't plain r²SCAN's, whose self-interaction tends to spread a carrier. The trapped electron's energy is taken from its orbital, as calculated in the same structure without that carrier. Not all of that study's levels are settled.", "At a charge of +1, it has 4 S at 2.47 Å and 2 Nb at 2.91 Å, where Cu had 4 S at 2.35 Å and 2 Nb at 2.74 Å. At a charge of 0, with one unpaired electron and 79% of the atoms' spin on one Nb, it has 4 S at 2.43 to 2.51 Å and 2 Nb at 2.85 to 2.94 Å, where Cu had 4 S at 2.35 Å and 2 Nb at 2.74 Å.", "With self-interaction taken out, the study in r²SCAN traps an electron 0.82 eV from the conduction-band bottom, at a charge of 0. Methods can differ by half an eV or more on such a carrier, even on one structure.", "At a charge of −1 the extra electrons spread widely from each of the search's usual starting structures that settled in PBEsol, whose conduction band lies too low. So three distorted starting structures were relaxed again at a k-point where that band lies 0.30 eV higher. None gave a settled structure with those electrons localised in the gap. A DX centre isn't ruled out.", "HSE06 often makes so wide a gap too narrow, by a few tenths of an eV or, in the widest, by over 2 eV, so levels may lie further from one edge or both than is given, and one just inside the true gap may be missed."]}, "run_times": {"this_property": ["Our DFT code, r²SCAN single point (8 atoms, 54 k-points): 7 s on 4 vCPUs (AMD EPYC).", "Our DFT code, HSE06 single point with band energies (8 atoms, 54 k-points, bands at 5 k-points): 41 s on 16 vCPUs (AMD EPYC).", "Our DFT code, r²SCAN single point with band energies (8 atoms, 108 k-points, bands at 4 k-points): 8 s on 4 vCPUs (AMD EPYC).", "Our DFT code, r²SCAN DFPT Γ-point phonons, permittivity and Born charges with their ground state (8 atoms, 5×5×5 k-mesh, further k-points of its own for the field's response): 19 s on 16 vCPUs (AMD EPYC).", "pydefect, finite-size charge corrections, 15 runs: 2 to 4 s each on 4 vCPUs, summing to 40 s.", "Its runs, timed or not, include those on the perfect crystal, and the semilocal search for the defect's structures."]}}